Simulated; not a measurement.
{"formula": "CsCuRuF6", "space_group": "C2/c", "property": "Mössbauer parameters", "of": {"nucleus": "99Ru"}, "method": {"name": "r²SCAN", "program": "dft", "known_error": "In our tests its isomer shifts missed 11 measured ones by 0.06 mm/s on average, of a range of 1.9."}, "notes": ["The parameters are for atoms at rest. Velocities are for the γ ray of 89.4 keV. The coupling is eQVzz, for the excited level's tabulated quadrupole moment Q of +231 mb (Stone, IAEA, INDC(NDS)-0833, 2021).", "The hyperfine field rests on the calculated magnetic order, leaves out its orbital and dipolar parts, which can be as large, and isn't given as a value. In our tests on two oxides, with parallel spins, it was 0.9 and 2.9 times the measured one.", "The isomer shift is against Ru metal, from the density at the nucleus by a straight line that is fitted to the measured shifts of 11 sites. Four of those are complex ions, which we calculated in salts of our own choice. We haven't compared this nucleus's calculated couplings with measured ones.", "The gradients are those of the magnetic state, whose order, uneven filling of the orbitals or slight distortion can give a site a gradient or an asymmetry that the structure's symmetry forbids.", "The gradient at Ru depends on how its open d shell is filled, which spin–orbit coupling, left out here, can change. In our tests on four salts of Fe with nearly degenerate d orbitals, the splittings were mostly 1.6 to 3 times too large.", "The remaining notes are on the crystal's structure and ground state.", "r²SCAN can choose the wrong magnetic order, or give one to a crystal that really has none."], "caution": "The crystal's structure or ground state is in some doubt; see the notes after the results.", "values": {"sites": {"Ru": {"isomer_shift_mm_per_s": -0.73, "quadrupole_coupling_mm_per_s": -1.3, "Vzz_1e21_V_per_m2": -16.8, "asymmetry": 0.39, "Vzz_axis": "at 80° to its shortest bond (to F)", "contact_hyperfine_field_T": null}}}, "structure": {"cell": {"a": 10.279, "b": 10.669, "c": 7.148, "beta": 132.78}, "sites": [["Cs", "4e", 0, 0.3647, 0.25], ["Cu", "4a", 0, 0, 0], ["Ru", "4c", 0.25, 0.25, 0], ["F", "4e", 0, 0.0593, 0.25], ["F", "4e", 0, 0.6773, 0.25], ["F", "8f", 0.2017, 0.1198, 0.1415], ["F", "8f", 0.2051, 0.1364, 0.7458]], "relaxed_in": "r²SCAN", "starting_structure": "a calculated one from the Alexandria database"}, "ground_state": {"method": "r²SCAN", "program": "dft", "energy_above_hull_meV_per_atom": 26, "magnetic_order": "antiferromagnetic"}, "notes_on_the_results": {"notes": ["At Ru the calculation gives a contact hyperfine field of size 23.2 T.", "By Löwdin's projections, Ru's d orbitals hold 6.21 electrons, and dxy + dx²−y² − (dxz + dyz)/2 − dz² is −0.68, with z along the axis of Vzz. These counts move charge from anions to cations, so they compare only between sites with like neighbours, and to about 0.03 electron. A positive imbalance makes Vzz more positive, but uneven p orbitals, which aren't counted, often outweigh it.", "The remaining notes are on the crystal's structure and ground state.", "The crystal's relaxation began in space group Imma with 18 atoms in the primitive cell, and didn't keep that symmetry.", "Without a U, the gap in r²SCAN of a compound with moments on an open d shell can be several times too narrow.", "The ground state leaves out spin–orbit coupling, which is strong on Ru, and can change or remove the moments, and with them the order and any gap."]}, "run_times": {"this_property": ["r²SCAN single point with electric field gradients (18 atoms, 144 k-points, spin-polarised): 32 s on 16 vCPUs (AMD EPYC).", "r²SCAN single point (18 atoms, 144 k-points, spin-polarised): 37 s on 16 vCPUs (AMD EPYC).", "Together these used 18 vCPU-minutes."]}}